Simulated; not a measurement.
{"material": "amorphous SiO₂/largely crystalline HfO₂ with an oxide layer of 75% Sr and 25% Ge", "family": "dipole layers between amorphous silica and largely crystalline hafnia", "design": {"dopant": "Ge", "codopant": "Sr", "share": 75}, "added_cations_1e14_per_cm2": {"Ge": 1.81, "Sr": 5.44}, "method": "Learned potentials made this structure. NEP89 quenched the two films, and PET-MAD relaxed them, and then, with every mass set to 25 u, melted the middle of the stack at 5000 K, held it at 3200 K for 4.5 ps, cooled it to 1400 K in 9 ps and then to 100 K, and relaxed it. r²SCAN at 500 eV (PAW, Γ point, dipole correction) then relaxed it for up to 12 steps, towards 0.12 eV/Å. Atoms tagged 0 stayed where the potentials put them, and those tagged 2 moved as one body. The undoped stacks' and crystalline oxides' values were calculated beforehand in the DFT code, with the same PAW files. A threshold shift is the vacuum step of a blank, which is the same stack with a layer of HfO₂, less this stack's.", "check_against_measurements": "This method missed its check: for six elements, differences between mean shifts were 0.32 V off, where 0.25 was allowed and predicting no change gives 0.44. That supports a large change's direction, and not its size. The other quantities are unchecked. No measured shift was compared for Ge. Measured with Sr alone, in other stacks: the most negative of five caps of unknown dose (Kirsch et al., Applied Physics Letters, 2008), whose shifts were 0.25 to 0.6 V in size (Sivasubramani et al., VLSI Symposium 2007).", "limits": "There is no silicon channel, gate metal or fixed charge, and the layer was put at the interface by hand. The potentials have no explicit long-range electrostatics. PET-MAD's energies favour large dipoles more than r²SCAN's do, so it probably exaggerates differences between layers. The slab's free faces can set its gap. The melt's height is fixed by an assumed volume for each oxide, which the added thickness mostly repeats.", "note": "This is one small glass. Its step scatters from glass to glass by 0.6 to 1.2 V, depending on the layer, so only the mean of many is a prediction. A state's shares are as the DFT code divides it among the atoms, and another division would give other shares.", "zero_of_the_shifts": "The blank only adds HfO₂ to HfO₂, which should shift nothing, yet its vacuum step lies 0.26 ± 0.05 V from that of the stack with no layer, for an unknown cause. So the zero of these shifts is unsure by about that much, and those from the blank were mostly more negative than the measured ones.", "threshold_shift_of_all_cells_V": {"mean": -0.923, "standard_error": 0.083, "cells": 128, "mean_from_the_stack_with_no_layer": -0.659}, "r2SCAN": {"vacuum_step_hafnia_less_silica_eV": -2.076, "slab_gap_eV": 3.378, "highest_filled_state_shares": {"O": 0.94, "Si": 0.04, "Hf": 0.0, "Sr": 0.02, "Ge": 0.0}, "lowest_empty_state_shares": {"O": 0.39, "Si": 0.0, "Hf": 0.61, "Sr": 0.0, "Ge": 0.0}, "threshold_shift_V": 0.974, "largest_force_left_eV_per_angstrom": 0.057, "dopants": {"Ge": {"effective_coordination_number": 3.92, "oxygen_bond_angstrom": 1.756, "share_of_its_oxygens_on_Si": 0.25, "share_of_its_oxygens_on_Hf": 0.62}, "Sr": {"effective_coordination_number": 4.99, "oxygen_bond_angstrom": 2.533, "share_of_its_oxygens_on_Si": 0.54, "share_of_its_oxygens_on_Hf": 0.54}}, "Si_O_Si_bridges": 43, "oxygens_on_one_Si": 11, "O_O_bonds": 0}, "structure_from_the_learned_potentials": {"cell_angstrom": [10.5, 10.5, 29.0], "elements": "O Si O Si O O Si Si O Si O Si O O O O Si O O O O Si Si O O O Si O O O O O Si O O O O Si O O O O Si O O Si Si Si O O O Si O O Si O O O O O O Si Si O O O O O Si Si Si Si O O O O O Hf O Hf O Hf O O O O Hf O O O Hf O O O Hf Hf O O O O O Hf O O O Hf O O O O O Hf Hf Hf Hf Hf Hf O O Hf O O O O Hf Hf O Hf O O Hf O Hf O O O O Hf Hf Hf O O O O O Sr Sr O O O Sr Sr O Sr Ge Ge O O O Sr O O", "tags": "110001111000001110101000011001101010100010010100000011001001111111111100121211121111221212211211111221221222122112122122212212122222111122121211111111111111111111", "positions_angstrom": [[0.354, 0.687, 14.59], [6.146, 3.308, 10.917], [5.775, 4.204, 5.558], [0.482, 7.724, 6.202], [7.397, 4.171, 7.568], [2.708, 3.726, 10.017], [5.591, 0.167, 10.821], [3.837, 6.983, 14.779], [7.26, 3.188, 12.175], [7.151, 4.893, 6.122], [1.87, 5.605, 8.437], [2.647, 4.184, 8.447], [4.549, 8.046, 6.46], [10.038, 4.964, 7.433], [7.052, 2.739, 9.642], [5.276, 7.145, 10.901], [6.348, 6.497, 9.86], [0.224, 9.252, 5.657], [7.558, 7.623, 9.717], [6.677, 8.81, 7.572], [5.487, 1.731, 11.13], [1.114, 0.074, 6.11], [10.056, 5.0, 5.802], [2.691, 8.866, 8.363], [0.391, 0.531, 7.478], [2.438, 3.743, 12.794], [3.191, 4.285, 11.492], [0.072, 7.45, 7.777], [1.223, 1.496, 5.329], [10.244, 5.874, 9.924], [9.172, 5.452, 13.548], [8.544, 4.627, 5.298], [2.9, 9.468, 9.867], [0.797, 4.043, 5.322], [4.803, 4.043, 11.497], [3.434, 2.932, 5.613], [6.879, 10.177, 9.935], [5.918, 7.465, 7.091], [4.088, 4.281, 7.712], [10.306, 6.548, 5.32], [6.191, 9.562, 15.173], [8.363, 1.619, 7.663], [0.286, 5.98, 8.458], [6.833, 5.053, 10.423], [2.669, 10.062, 6.163], [7.333, 2.266, 13.49], [9.507, 0.617, 8.286], [7.537, 9.067, 8.918], [5.611, 6.534, 8.383], [2.092, 7.518, 6.15], [8.942, 9.605, 8.39], [4.738, 3.371, 6.516], [8.538, 1.155, 13.453], [9.861, 1.14, 9.785], [7.131, 2.637, 8.053], [1.788, 3.089, 7.575], [7.163, 5.831, 15.299], [5.706, 2.26, 7.286], [6.842, 6.506, 6.154], [5.957, 1.603, 13.987], [4.301, 10.255, 9.928], [0.354, 0.585, 10.927], [3.896, 7.235, 11.71], [2.951, 8.387, 11.069], [2.991, 5.909, 11.582], [9.481, 4.564, 15.948], [2.309, 7.36, 15.051], [1.684, 10.497, 10.26], [10.149, 0.813, 13.187], [8.352, 4.842, 14.783], [1.808, 2.898, 5.938], [3.081, 8.616, 6.797], [1.891, 3.709, 16.207], [2.061, 8.981, 23.698], [4.187, 5.391, 14.999], [5.561, 8.979, 23.694], [7.157, 4.706, 17.882], [0.297, 1.602, 19.514], [0.024, 3.348, 18.416], [3.812, 2.582, 23.26], [2.191, 5.387, 20.019], [7.093, 3.861, 19.65], [7.3, 9.188, 18.668], [3.869, 5.179, 17.916], [3.814, 4.051, 21.87], [7.313, 4.05, 21.879], [5.511, 5.513, 16.62], [2.07, 6.538, 23.643], [0.31, 1.842, 12.044], [0.31, 4.054, 21.882], [7.31, 2.577, 23.265], [0.08, 0.554, 17.866], [9.132, 0.086, 19.996], [9.06, 6.537, 23.65], [3.582, 0.846, 19.388], [0.904, 7.177, 19.524], [6.521, 0.819, 17.417], [10.204, 10.064, 12.085], [8.334, 2.364, 19.183], [2.064, 3.73, 23.69], [7.315, 1.325, 21.679], [5.664, 9.101, 17.214], [3.819, 6.579, 21.684], [0.303, 1.328, 21.684], [5.681, 7.236, 18.351], [5.564, 5.168, 22.167], [0.308, 9.3, 21.885], [7.314, 6.578, 21.688], [8.58, 6.919, 17.722], [3.81, 9.299, 21.878], [9.059, 3.728, 23.698], [9.508, 9.274, 18.139], [3.976, 6.418, 19.537], [3.812, 7.83, 23.271], [2.023, 4.056, 18.088], [0.311, 7.833, 23.278], [9.061, 5.169, 22.174], [4.034, 9.84, 17.86], [5.562, 1.285, 23.63], [7.311, 7.83, 23.274], [3.81, 1.324, 21.679], [8.713, 5.232, 19.943], [7.313, 9.297, 21.88], [5.562, 6.535, 23.644], [7.218, 0.667, 19.476], [0.309, 2.581, 23.268], [9.41, 7.934, 19.869], [5.562, 10.413, 22.161], [0.313, 6.58, 21.693], [9.059, 8.98, 23.702], [2.059, 10.416, 22.167], [5.558, 3.727, 23.691], [7.618, 7.147, 19.449], [2.732, 7.894, 19.536], [2.19, 2.479, 19.417], [0.717, 8.399, 17.935], [2.059, 1.289, 23.635], [9.059, 10.417, 22.168], [9.379, 5.029, 17.867], [2.064, 5.17, 22.168], [3.703, 1.846, 17.512], [9.057, 1.286, 23.641], [1.894, 0.088, 20.034], [5.719, 5.341, 20.136], [8.896, 9.529, 16.305], [9.224, 4.38, 11.173], [1.938, 9.645, 16.061], [4.285, 7.503, 13.288], [4.858, 7.523, 15.991], [5.513, 3.456, 16.258], [9.212, 1.567, 16.172], [8.077, 8.13, 14.636], [5.644, 2.48, 19.214], [3.576, 2.752, 14.684], [5.392, 2.209, 17.429], [5.246, 10.427, 13.956], [7.832, 3.283, 14.65], [5.64, 9.904, 12.304], [3.661, 0.202, 14.53], [1.172, 5.217, 14.482], [5.409, 0.036, 20.098], [0.717, 5.786, 18.032]]}, "structure_after_r2SCAN": {"cell_angstrom": [10.5, 10.5, 29.0], "elements": "O Si O Si O O Si Si O Si O Si O O O O Si O O O O Si Si O O O Si O O O O O Si O O O O Si O O O O Si O O Si Si Si O O O Si O O Si O O O O O O Si Si O O O O O Si Si Si Si O O O O O Hf O Hf O Hf O O O O Hf O O O Hf O O O Hf Hf O O O O O Hf O O O Hf O O O O O Hf Hf Hf Hf Hf Hf O O Hf O O O O Hf Hf O Hf O O Hf O Hf O O O O Hf Hf Hf O O O O O Sr Sr O O O Sr Sr O Sr Ge Ge O O O Sr O O", "tags": "110001111000001110101000011001101010100010010100000011001001111111111100121211121111221212211211111221221222122112122122212212122222111122121211111111111111111111", "positions_angstrom": [[0.488, 0.772, 14.504], [6.151, 3.331, 10.893], [5.775, 4.204, 5.558], [0.482, 7.724, 6.202], [7.397, 4.171, 7.568], [2.732, 3.724, 10.0], [5.609, 0.204, 10.738], [3.879, 6.966, 14.648], [7.276, 3.16, 12.121], [7.151, 4.893, 6.122], [1.87, 5.605, 8.437], [2.647, 4.184, 8.447], [4.549, 8.046, 6.46], [10.038, 4.964, 7.433], [7.088, 2.745, 9.637], [5.272, 7.142, 10.868], [6.352, 6.496, 9.847], [0.224, 9.252, 5.657], [7.551, 7.639, 9.738], [6.677, 8.81, 7.572], [5.444, 1.763, 11.05], [1.114, 0.074, 6.11], [10.056, 5.0, 5.802], [2.691, 8.866, 8.363], [0.391, 0.531, 7.478], [2.421, 3.696, 12.699], [3.213, 4.291, 11.459], [0.072, 7.45, 7.777], [1.223, 1.496, 5.329], [10.238, 5.882, 9.921], [9.198, 5.421, 13.232], [8.544, 4.627, 5.298], [2.915, 9.484, 9.84], [0.797, 4.043, 5.322], [4.821, 4.063, 11.51], [3.434, 2.932, 5.613], [6.906, 10.236, 9.868], [5.918, 7.465, 7.091], [4.088, 4.281, 7.712], [10.306, 6.548, 5.32], [6.278, 9.464, 14.968], [8.363, 1.619, 7.663], [0.286, 5.98, 8.458], [6.819, 5.044, 10.392], [2.669, 10.062, 6.163], [7.403, 2.251, 13.434], [9.507, 0.617, 8.286], [7.537, 9.067, 8.918], [5.611, 6.534, 8.383], [2.092, 7.518, 6.15], [8.942, 9.605, 8.39], [4.738, 3.371, 6.516], [8.621, 1.149, 13.39], [9.861, 1.153, 9.776], [7.131, 2.637, 8.053], [1.788, 3.089, 7.575], [7.26, 5.875, 15.036], [5.706, 2.26, 7.286], [6.842, 6.506, 6.154], [6.052, 1.553, 13.935], [4.326, 10.248, 9.869], [0.394, 0.596, 10.881], [3.892, 7.256, 11.664], [2.937, 8.402, 11.037], [2.996, 5.915, 11.598], [9.635, 4.676, 15.646], [2.346, 7.317, 14.899], [1.724, 10.543, 10.209], [10.234, 0.838, 13.13], [8.444, 4.878, 14.532], [1.808, 2.898, 5.938], [3.081, 8.616, 6.797], [1.99, 3.73, 15.938], [2.221, 8.906, 23.406], [4.293, 5.385, 14.772], [5.721, 8.904, 23.402], [7.342, 4.616, 17.578], [0.419, 1.533, 19.218], [0.144, 3.262, 18.068], [3.972, 2.506, 22.968], [2.348, 5.326, 19.751], [7.253, 3.802, 19.345], [7.457, 9.137, 18.389], [4.012, 5.111, 17.66], [3.974, 3.976, 21.577], [7.473, 3.975, 21.586], [5.644, 5.474, 16.36], [2.23, 6.463, 23.351], [0.352, 1.864, 11.97], [0.47, 3.979, 21.59], [7.47, 2.502, 22.973], [0.226, 0.456, 17.593], [9.285, 0.016, 19.72], [9.22, 6.462, 23.358], [3.729, 0.795, 19.104], [1.066, 7.133, 19.258], [6.688, 0.787, 17.134], [10.285, 10.066, 12.053], [8.512, 2.29, 18.929], [2.224, 3.655, 23.398], [7.475, 1.25, 21.387], [5.804, 9.04, 16.981], [3.979, 6.504, 21.392], [0.463, 1.253, 21.392], [5.848, 7.178, 18.136], [5.724, 5.093, 21.874], [0.468, 9.224, 21.592], [7.474, 6.502, 21.396], [8.733, 6.882, 17.483], [3.97, 9.224, 21.586], [9.219, 3.653, 23.406], [9.631, 9.173, 17.807], [4.136, 6.356, 19.255], [3.972, 7.755, 22.979], [2.164, 4.009, 17.811], [0.471, 7.758, 22.986], [9.221, 5.094, 21.882], [4.186, 9.819, 17.601], [5.722, 1.21, 23.338], [7.471, 7.754, 22.982], [3.97, 1.249, 21.386], [8.866, 5.161, 19.662], [7.473, 9.222, 21.588], [5.722, 6.46, 23.352], [7.374, 0.602, 19.201], [0.469, 2.506, 22.976], [9.567, 7.891, 19.619], [5.722, 10.338, 21.869], [0.473, 6.505, 21.4], [9.219, 8.906, 23.41], [2.219, 10.342, 21.875], [5.718, 3.652, 23.399], [7.79, 7.106, 19.21], [2.895, 7.834, 19.249], [2.305, 2.409, 19.12], [0.847, 8.309, 17.657], [2.219, 1.214, 23.343], [9.219, 10.342, 21.876], [9.548, 4.998, 17.586], [2.224, 5.095, 21.876], [3.842, 1.82, 17.237], [9.217, 1.211, 23.349], [2.054, 0.02, 19.749], [5.866, 5.243, 19.85], [9.03, 9.435, 15.974], [9.253, 4.194, 10.948], [2.044, 9.643, 15.88], [4.33, 7.587, 13.204], [4.886, 7.484, 15.864], [5.619, 3.44, 16.011], [9.324, 1.616, 16.052], [8.178, 8.161, 14.155], [5.801, 2.417, 18.938], [3.636, 2.712, 14.501], [5.538, 2.16, 17.149], [5.317, 10.39, 13.825], [7.938, 3.302, 14.542], [5.742, 9.909, 12.184], [3.726, 0.17, 14.347], [1.214, 5.246, 14.193], [5.57, -0.031, 19.815], [0.872, 5.727, 17.797]]}, "run_times": ["melt and quench of 2 cells with the learned potential PET-MAD, 64 runs (162 atoms): 2,434 to 6,188 s each on 4 vCPUs (AMD EPYC, Intel Xeon).", "r²SCAN relaxation, 128 runs (162 atoms): 106 to 1,242 s each on 16 vCPUs (AMD EPYC, Intel Xeon).", "HSE06 single point, 4 runs (162 atoms): 413 to 866 s each on 16 vCPUs (AMD EPYC, Intel Xeon)."]}